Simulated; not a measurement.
{"formula": "Sc2HfZnN", "space_group": "P4/mmm", "property": "orbital make-up of the electronic states", "method": {"name": "r²SCAN, with Löwdin's projections of the states", "program": "our DFT code", "known_error": "In our tests on 61 crystals, our DFT code and VASP agreed within 0.05 eV on a centre and 1 point on a share nine times in ten, but another choice of orbitals often changes a share by 10 to 60% of itself, and typically moves a centre by 0.1 eV, or by 0.3 for an early metal's d and 0.7 for a metal's p."}, "notes": ["Our DFT code projects the states on free atoms' orbitals, made orthogonal by Löwdin's method, and our own script averages over energy, so counts and shares are approximate.", "A shell's centre is the mean energy of the middle 80% of its filled states, over all its element's atoms, and its marks are the means around their 10% and 90% points. Its count includes its share of the bonds, so a formally empty shell has one too.", "What a shell has below the lowest energy that is counted, as in the 2s bands of N, O and F, is left out, so its count can be short.", "In our tests against measurement (in arXiv:1505.05245 and arXiv:2007.11150), r²SCAN put the d states of Zn and Cd 1.6 to 3.2 eV too high.", "Energies are from the Fermi level, and states are counted down to −12 eV, or −17 for Zn 3d. A shell may have gaps between its marks, so its centre is a mean and needn't be a level. Weight in a distant band can pull a mark far out, and the centre too.", "Densities of states are of both spins, and are converged to about 5%, except beside narrow peaks and in dips. Those at the Fermi level are averaged over about 0.1 eV, so beside a steep edge they take in its tail.", "The rest of the states lies in shells that aren't named, such as most elements' outer s, or in no orbital, as between the atoms. Most metals' empty p shells aren't projected on, so their neighbours' counts and shares take in part of that weight.", "The d shell of Sc is wide enough to take in part of the neighbours' states, so its weight in the filled states and at the Fermi level can be too high.", "These states are calculated without spin–orbit coupling, which would split Hf 5d."], "structure": {"cell": {"a": 4.359, "c": 4.387}, "sites": [["Sc", "2e", 0, 0.5, 0.5], ["Hf", "1a", 0, 0, 0], ["Zn", "1c", 0.5, 0.5, 0], ["N", "1b", 0, 0, 0.5]], "relaxed_in": "r²SCAN", "starting_structure": "a calculated one from the Alexandria database"}, "values": {"filled_shells": {"Sc 3d": {"electrons_per_atom": 1.9, "centre_eV": -2.02, "lower_mark_eV": -5.4, "upper_mark_eV": -0.4}, "Hf 5d": {"electrons_per_atom": 3.1, "centre_eV": -2.17, "lower_mark_eV": -5.5, "upper_mark_eV": -0.5}, "Zn 3d": {"electrons_per_atom": 9.9, "centre_eV": -6.87, "lower_mark_eV": -6.9, "upper_mark_eV": -6.8}, "N 2p": {"electrons_per_atom": 4.2, "centre_eV": -4.9, "lower_mark_eV": -6.2, "upper_mark_eV": -3.7}}, "states_at_the_fermi_level_per_eV_per_atom": 0.37, "mean_states_per_eV_per_atom_in_ranges_from_the_fermi_level": {"−1.5 to 0 eV": 0.63, "−0.3 to 0 eV": 0.32, "0 to 0.3 eV": 0.4, "0 to 1.5 eV": 0.66}, "shares_at_the_fermi_level_percent": {"Sc 3d": 57, "Hf 5d": 36, "N 2p": 2, "Zn 3d": 1, "the rest": 3}, "states_at_the_fermi_level_per_eV_per_atom_of_its_element": {"Sc 3d": 0.52, "Hf 5d": 0.67, "Zn 3d": 0.017, "N 2p": 0.032}}, "ground_state": {"method": "r²SCAN", "program": "our DFT code", "energy_above_hull_meV_per_atom": 49, "magnetic_order": "none"}, "notes_on_the_results": {"notes": ["Within 1.5 eV of the Fermi level the density of states, per eV and atom and averaged over about 0.1 eV, is highest (1.77) at the upper end of that range. Within 1.5 eV of the Fermi level it is lowest (0.27) at −0.45 eV."]}, "run_times": {"this_property": ["Our DFT code, r²SCAN single point with density of states (5 atoms, 8×8×8 k-mesh, 15×15×15 k-mesh for the density of states): 22 s on 4 vCPUs (AMD EPYC)."]}}